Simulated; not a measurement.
{"formula": "MgAu5Al", "space_group": "P4/mmm", "property": "Mössbauer parameters", "of": {"nucleus": "197Au"}, "method": {"name": "r²SCAN", "program": "dft", "known_error": "Those of linear gold(I) were 11 to 38% too small, and those of square-planar gold(III) up to 1.9 mm/s off, most of all where the measured one is near zero."}, "notes": ["Spin–orbit coupling is left out, which can move the gradients at and beside Au. In our tests it moved some heavy elements' by next to nothing, and Bi's in Bi₂Se₃ by over half.", "The line was fitted to shifts from −1.47 to +2.45 mm/s, so one outside that range may be further off."], "caution": "Some of these results are doubtful; see the notes after them.", "structure": {"cell": {"a": 4.235, "c": 6.945}, "sites": [["Mg", "1a", 0, 0, 0], ["Au", "1c", 0.5, 0.5, 0], ["Au", "4i", 0, 0.5, 0.2847], ["Al", "1d", 0.5, 0.5, 0.5]], "relaxed_in": "r²SCAN", "starting_structure": "a guess, made by putting other elements into another crystal's structure, and relaxing or resizing it with learned potentials"}, "values": {"sites": {"Au1": {"isomer_shift_mm_per_s": null, "quadrupole_splitting_mm_per_s": -0.57, "Vzz_1e21_V_per_m2": -5.34, "asymmetry": 0, "Vzz_axis": "along c"}, "Au2": {"isomer_shift_mm_per_s": null, "quadrupole_splitting_mm_per_s": 0.95, "Vzz_1e21_V_per_m2": 8.65, "asymmetry": 0.47, "Vzz_axis": "at right angles to c"}}}, "ground_state": {"method": "r²SCAN", "program": "dft", "energy_above_hull_meV_per_atom": 5, "magnetic_order": "none"}, "notes_on_the_results": {"notes": ["The parameters are for atoms at rest. Velocities are for the γ ray of 77.3 keV. The splitting has the sign of eQVzz, for the ground level's tabulated quadrupole moment Q of +547 mb (Stone, IAEA, INDC(NDS)-0833, 2021). A site's number counts its element's sites in the structure's order.", "At Au1 the isomer shift comes out as +1.07 mm/s.", "At Au1, a coarser mesh of k-points changes the quadrupole splitting by 0.07 mm/s.", "At Au2 the isomer shift comes out as +2.58 mm/s.", "By Löwdin's projections in the DFT code, Au1's d orbitals hold 9.76 electrons, and dxy + dx²−y² − (dxz + dyz)/2 − dz² is +0.03, with z along the axis of Vzz; Au2's d orbitals hold 9.73 electrons, and dxy + dx²−y² − (dxz + dyz)/2 − dz² is −0.07, with z along the axis of Vzz. These counts move charge from anions to cations, so they compare only between sites with like neighbours, and to about 0.03 electron. A positive imbalance makes Vzz more positive, but uneven p orbitals, which aren't counted, often outweigh it.", "The isomer shift is against a source in Pt, from the density at the nucleus by a straight line that is fitted to the measured shifts of 12 sites. It misses those by nearly a fifth of their range, so the shift isn't given as a value."]}, "run_times": {"this_property": ["r²SCAN single point with electric field gradients (7 atoms, 3,136 k-points): 50 s on 4 vCPUs (Intel Xeon).", "r²SCAN single point with electric field gradients on a coarser k-mesh as a check (7 atoms, 1,452 k-points): 40 s on 4 vCPUs (Intel Xeon).", "r²SCAN single point (7 atoms, 640 k-points): 19 s on 4 vCPUs (AMD EPYC).", "Together these used 7.3 vCPU-minutes."]}}